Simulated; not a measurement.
{"formula": "UTeI", "space_group": "Pmmn", "property": "electric field gradients and quadrupole couplings", "method": {"name": "r²SCAN+rVV10", "program": "dft", "known_error": "In our tests on 74 crystals, none a known magnet or with a U, 83 quadrupole couplings lay typically 10% from the measured ones, but small ones can be far off, and in four salts with nearly degenerate d orbitals Fe's Mössbauer splittings were mostly 1.6 to 3 times too large."}, "notes": ["The gradients are for atoms at rest. Vzz is the tensor's principal value of largest size. A coupling is the size of eQVzz/h, for the isotope's tabulated quadrupole moment Q (Stone, IAEA, INDC(NDS)-0833, 2021).", "Spin–orbit coupling is left out, which can move the gradients at and beside U, Te and I. In our tests it moved some heavy elements' by next to nothing, and Bi's in Bi₂Se₃ by over half.", "The gradients are those of the magnetic state, whose order, uneven filling of the orbitals or slight distortion can give a site a gradient or an asymmetry that the structure's symmetry forbids. Where it makes a site's atoms differ, the largest is given. An NQR line leaves out the hyperfine field of that order, which would split it.", "The remaining notes are on the crystal's structure and ground state.", "A partly filled 5f shell has several states in r²SCAN, and a calculation can end in one that is up to 0.1 eV per atom above the lowest, with another gap and another ranking of the magnetic orders.", "The ground state's moments on uranium are the spins alone, without the orbital moments that spin–orbit coupling brings. The real moments on uranium, and their order, may be quite different, or they may vanish.", "r²SCAN puts the filled 5f levels of uranium too high and the empty ones too low, so the real gap may be much wider than r²SCAN's.", "With spin–orbit coupling a gap in r²SCAN+rVV10 is usually too narrow, so it needn't be nearer the real one than the gap without.", "r²SCAN+rVV10 can choose the wrong magnetic order, or give one to a crystal that really has none."], "caution": "The crystal's structure or ground state is in some doubt; see the notes after the results.", "structure": {"origin_choice": 2, "cell": {"a": 4.517, "b": 6.27, "c": 8.722}, "sites": [["U", "2a", 0.25, 0.25, 0.1427], ["Te", "2b", 0.25, 0.75, 0.1144], ["I", "2b", 0.25, 0.75, 0.6076]], "relaxed_in": "r²SCAN+rVV10", "starting_structure": "a calculated one from the Alexandria database"}, "values": {"sites": {"U": {"Vzz_1e21_V_per_m2": null}, "Te": {"Vzz_1e21_V_per_m2": 1.98, "asymmetry": 0.01}, "I": {"Vzz_1e21_V_per_m2": -10.7, "asymmetry": 0.29, "Vzz_axis": "along b", "isotope": "127I", "quadrupole_coupling_size_MHz": 178, "highest_NQR_line_MHz": 52.5}}}, "ground_state": {"method": "r²SCAN+rVV10", "program": "dft", "energy_above_hull_meV_per_atom": 77, "magnetic_order": "antiferromagnetic"}, "notes_on_the_results": {"notes": ["In 10²¹ V/m², Vzz comes out as +4.45 (asymmetry 0.31) at U. That isn't given as a value, since the f shell may be partly filled, and this calculation can't be relied on for which of its orbitals are filled.", "By Löwdin's projections, I's p orbital along the axis of Vzz holds 1.82 electrons, and the two across it 1.71 each on average. These counts move charge from anions to cations, so they compare only between sites with like neighbours, and to about 0.03 electron. In our tests an imbalance of under 0.2 electron followed the gradient poorly.", "The remaining notes are on the crystal's structure and ground state.", "In its magnetic order, a distortion shifts atoms by up to 0.02 Å, which is averaged out in the structure that is given."]}, "run_times": {"this_property": ["r²SCAN+rVV10 single point with electric field gradients (12 atoms, 96 k-points, spin-polarised): 14 min on 16 vCPUs (Intel Xeon).", "r²SCAN+rVV10 single point (12 atoms, 96 k-points, spin-polarised): 13 min on 16 vCPUs (Intel Xeon).", "Together these used 7.2 vCPU-hours."]}}